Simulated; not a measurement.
{"formula": "Ac2SnS5", "space_group": "Pbam", "property": "orbital make-up of the electronic states", "method": {"name": "r²SCAN, with Löwdin's projections of the states", "program": "our DFT code", "known_error": "In our tests on 61 crystals, our DFT code and VASP agreed within 0.05 eV on a centre and 1 point on a share nine times in ten, but another choice of orbitals often changes a share by 10 to 60% of itself, and typically moves a centre by 0.1 eV, or by 0.3 for an early metal's d and 0.7 for a metal's p."}, "notes": ["Our DFT code projects the states on free atoms' orbitals, made orthogonal by Löwdin's method, and our own script averages over energy, so counts and shares are approximate.", "A shell's centre is the mean energy of the middle 80% of its filled states, over all its element's atoms, and its marks are the means around their 10% and 90% points. Its count includes its share of the bonds, so a formally empty shell has one too.", "Energies are from the valence-band top, and states are counted down to −12 eV, or −17 for Ac 6d, Sn 5s, Sn 5p and S 3p. A shell may have gaps between its marks, so its centre is a mean and needn't be a level. Weight in a distant band can pull a mark far out, and the centre too.", "The shares of the highest filled and the lowest empty state are means over any states that are degenerate with them. Those within 0.3 eV can differ, since a flatter band nearby can outweigh that state.", "The rest of the states lies in shells that aren't named, such as most elements' outer s, or in no orbital, as between the atoms. Most metals' empty p shells aren't projected on, so their neighbours' counts and shares take in part of that weight.", "The d shell of Ac is wide enough to take in part of the neighbours' states, so its weight in the filled states can be too high.", "The f shell of Ac is empty in the free atom, so its count is mixed in from other states, and its weight in the filled states depends much on the projection.", "r²SCAN puts the empty f levels of Ac too low, so their share of the lowest empty states can be too high.", "These states are calculated without spin–orbit coupling, which would split Sn 5p."], "caution": "The crystal's structure or ground state is in some doubt; see the notes after the results.", "structure": {"cell": {"a": 8.215, "b": 11.582, "c": 4.122}, "sites": [["Ac", "4g", 0.0831, 0.3307, 0], ["Sn", "2b", 0, 0, 0.5], ["S", "2d", 0, 0.5, 0.5], ["S", "4g", 0.1849, 0.0644, 0], ["S", "4h", 0.1343, 0.8005, 0.5]], "relaxed_in": "r²SCAN", "starting_structure": "a calculated one from the Alexandria database"}, "values": {"filled_shells": {"Ac 6d": {"electrons_per_atom": 1.8, "centre_eV": null, "lower_mark_eV": null, "upper_mark_eV": -1.8}, "Ac 5f": {"electrons_per_atom": 0.4, "centre_eV": -2.59, "lower_mark_eV": -7.8, "upper_mark_eV": -0.9}, "Sn 5s": {"electrons_per_atom": 1.2, "centre_eV": -7.84, "lower_mark_eV": -13.2, "upper_mark_eV": -5.1}, "Sn 5p": {"electrons_per_atom": 1.9, "centre_eV": null, "lower_mark_eV": null, "upper_mark_eV": -2.3}, "S 3p": {"electrons_per_atom": 4.6, "centre_eV": -2.51, "lower_mark_eV": -4.7, "upper_mark_eV": -1.0}}, "shares_within_0.3_eV_of_the_valence_band_top_percent": {"S 3p": 89, "Ac 5f": 3, "Sn 5p": 2, "Ac 6d": 2, "the rest": 3}, "shares_within_0.3_eV_of_the_conduction_band_bottom_percent": {"S 3p": 44, "Sn 5s": 33, "Ac 6d": 8, "Ac 5f": 4, "Sn 5p": 1, "the rest": 9}, "shares_of_the_highest_filled_state_percent": {"S 3p": 94, "Ac 5f": 2, "Sn 5p": 1, "the rest": 2}, "shares_of_the_lowest_empty_state_percent": {"Sn 5s": 38, "S 3p": 37, "Ac 6d": 9, "Ac 5f": 5, "the rest": 12}}, "ground_state": {"method": "r²SCAN", "program": "our DFT code", "energy_above_hull_meV_per_atom": 0, "magnetic_order": "none"}, "notes_on_the_results": {"notes": ["Part of Ac 6d lies far down, among the s bands, which pull its lower mark down to −12.9 eV, and can pull its centre too, which comes out at −4.55 eV, so neither is given as a value.", "Part of Sn 5p lies far down, among the s bands, which pull its lower mark down to −12.9 eV, and can pull its centre too, which comes out at −5.83 eV, so neither is given as a value.", "The remaining notes are on the crystal's structure and ground state.", "In r²SCAN, a gap as narrow as this crystal's is often half the real one, or less."]}, "run_times": {"this_property": ["Our DFT code, r²SCAN single point with density of states (16 atoms, 84 k-points, 490-point k-mesh for the density of states): 60 s on 16 vCPUs (Intel Xeon)."]}}